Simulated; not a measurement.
{"formula": "RuIBr2", "space_group": "Amm2", "property": "orbital make-up of the electronic states", "method": {"name": "r²SCAN+rVV10, with Löwdin's projections of the states", "program": "our DFT code", "known_error": "In our tests on 61 crystals, our DFT code and VASP agreed within 0.05 eV on a centre and 1 point on a share nine times in ten, but another choice of orbitals often changes a share by 10 to 60% of itself, and typically moves a centre by 0.1 eV, or by 0.3 for an early metal's d and 0.7 for a metal's p."}, "notes": ["Our DFT code projects the states on free atoms' orbitals, made orthogonal by Löwdin's method, and our own script averages over energy, so counts and shares are approximate.", "A shell's centre is the mean energy of the middle 80% of its filled states, over all its element's atoms, and its marks are the means around their 10% and 90% points. Its count includes its share of the bonds, so a formally empty shell has one too.", "Energies are from the Fermi level, and states are counted down to −12 eV, or −17 for I 5p and Br 4p. A shell may have gaps between its marks, so its centre is a mean and needn't be a level. Weight in a distant band can pull a mark far out, and the centre too.", "Densities of states are of both spins, and are converged to about 5%, except beside narrow peaks and in dips. Those at the Fermi level are averaged over about 0.1 eV, so beside a steep edge they take in its tail.", "The rest of the states lies in shells that aren't named, such as most elements' outer s, or in no orbital, as between the atoms. Most metals' empty p shells aren't projected on, so their neighbours' counts and shares take in part of that weight.", "These states are calculated without spin–orbit coupling, which would split Br 4p and I 5p."], "caution": "The crystal's structure or ground state is in some doubt; see the notes after the results.", "values": {"filled_shells": {"Ru 4d": {"electrons_per_atom": 6.9, "centre_eV": -2.43, "lower_mark_eV": -5.0, "upper_mark_eV": -0.3}, "I 5p": {"electrons_per_atom": 5.0, "centre_eV": -2.83, "lower_mark_eV": -5.0, "upper_mark_eV": -0.6}, "Br 4p": {"electrons_per_atom": 5.2, "centre_eV": -3.26, "lower_mark_eV": -5.2, "upper_mark_eV": -1.2}}, "states_at_the_fermi_level_per_eV_per_atom": null, "mean_states_per_eV_per_atom_in_ranges_from_the_fermi_level": {"−1.5 to 0 eV": 1.0, "−0.3 to 0 eV": 1.0, "0 to 0.3 eV": 0.15, "0 to 1.5 eV": 0.37}, "shares_at_the_fermi_level_percent": {"Ru 4d": 51, "I 5p": 30, "Br 4p": 18, "the rest": 1}, "states_at_the_fermi_level_per_eV_per_atom_of_its_element": null}, "structure": {"cell": {"a": 5.93, "b": 11.784, "c": 6.662}, "sites": [["Ru", "4c", 0.2294, 0, 0], ["I", "4d", 0, 0.1637, 0.1722], ["Br", "2a", 0, 0, 0.6896], ["Br", "2b", 0.5, 0, 0.2942], ["Br", "4e", 0.5, 0.1449, 0.8461]], "relaxed_in": "r²SCAN+rVV10", "starting_structure": "a calculated one from the Open Quantum Materials Database"}, "ground_state": {"method": "r²SCAN+rVV10", "program": "our DFT code", "energy_above_hull_meV_per_atom": 6, "magnetic_order": "none"}, "notes_on_the_results": {"notes": ["No value is given for the states at the Fermi level, since the states vary too steeply with energy there for an average to describe them.", "Within 1.5 eV of the Fermi level the density of states, per eV and atom and averaged over about 0.1 eV, is highest (1.54) at −1.35 eV. It stays above half of that from −2.03 to −1.23 eV, which reaches beyond those 1.5 eV. Within 1.5 eV of the Fermi level it is lowest (0.013) at +0.95 eV.", "The remaining notes are on the crystal's structure and ground state.", "In our runs, under 1% of the halogen-rich crystals that began from a measured structure were metals without moments. So the real crystal may distort, split its valences or take moments, and have a gap, though HSE06 seldom opened one in such a metal's own structure."]}, "run_times": {"this_property": ["Our DFT code, r²SCAN+rVV10 single point with density of states (8 atoms, 6×6×6 k-mesh, 1,584-point k-mesh for the density of states): 74 s on 16 vCPUs (Intel Xeon)."]}}